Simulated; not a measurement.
{"formula": "Pt8Au", "space_group": "Immm", "property": "plasma frequency and Fermi velocity", "method": {"name": "r²SCAN", "program": "The DFT code and BoltzTraP2 26.3.1", "known_error": "In our tests on 28 metals, its plasma frequencies missed the measured ones by 13% in the median and were mostly too high, most of all in the magnets Fe and FeSn, at 1.7 and 2.6 times the measured."}, "notes": ["BoltzTraP2 interpolated the bands from 14450 irreducible k-points. The sums over the Fermi surface are at 300 K, without spin–orbit coupling. The plasma frequency is Drude's, unscreened. All electrons are taken to have one mean free path λ, which isn't calculated. Correlations that make electrons heavier are left out."], "values": {"plasma_frequency_eV": 6.91, "rms_fermi_velocity_1e5_m_per_s": 4.46, "resistivity_times_mean_free_path_1e-16_ohm_m2": 5.38, "lowest_plasma_frequency_eV": 6.53, "highest_plasma_frequency_eV": 7.47, "resistivity_times_mean_free_path_along_best_axis_1e-16_ohm_m2": 4.51, "resistivity_times_mean_free_path_along_worst_axis_1e-16_ohm_m2": 6.16}, "structure": {"cell": {"a": 2.783, "b": 8.451, "c": 11.87}, "sites": [["Pt", "4g", 0, 0.3335, 0], ["Pt", "4i", 0, 0, 0.3336], ["Pt", "8l", 0, 0.3326, 0.3319], ["Au", "2a", 0, 0, 0]], "relaxed_in": "r²SCAN", "starting_structure": "a calculated one from the Alexandria database"}, "ground_state": {"method": "r²SCAN", "program": "dft", "energy_above_hull_meV_per_atom": 30, "magnetic_order": "none"}, "notes_on_the_results": {"notes": ["The plasma frequency is 7.47 eV along a, 6.71 along c and 6.53 along b, with a root mean square of 6.91. On their own k-mesh, these sums have 1.42 states per eV and atom at the Fermi level.", "The resistivity times λ is 4.51 × 10⁻¹⁶ Ω m² along a, 5.75 along c and 6.16 along b, with a harmonic mean of 5.38."]}, "run_times": {"this_property": ["r²SCAN single point with band energies (9 atoms, 375 k-points, bands at 102 k-points): 28 s on 4 vCPUs (AMD EPYC).", "r²SCAN single point with band energies, 33 runs (9 atoms, 375 k-points): from 7 s (bands at 259 k-points) to 33 s (bands at 850 k-points) on 16 vCPUs (AMD EPYC), summing to 11 min.", "BoltzTraP2, band interpolation and Boltzmann transport, 4 runs (9 atoms, 16 bands): from 21 s (259 irreducible k-points) to 47 s (1,781 irreducible k-points) on 4 vCPUs (AMD EPYC), summing to 2.0 min.", "BoltzTraP2, band interpolation and Boltzmann transport, 2 runs (9 atoms, 16 bands): 1.7 min (5,040 irreducible k-points) and 15 min (14,450 irreducible k-points) on 32 vCPUs.", "Together these used 12 vCPU-hours."]}}